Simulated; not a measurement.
{"formula": "Ca5Bi2Sb2", "space_group": "Cmce", "property": "band gap", "method": {"name": "HSE06, without phonons or spin–orbit coupling, but for the values that name the coupling", "program": "dft", "known_error": "In our tests HSE06 closed several narrow gaps, of up to 0.3 eV, and an optical one of 0.75 eV. A zero can also be false where the real crystal has a lower symmetry."}, "values": {"band_gap_eV": 0.0, "band_gap_with_spin_orbit_eV": 0.0}, "structure": {"cell": {"a": 16.3, "b": 8.271, "c": 8.281}, "sites": [["Ca", "4a", 0, 0, 0], ["Ca", "16g", 0.1436, 0.1679, 0.334], ["Bi", "8d", 0.2003, 0, 0], ["Sb", "8f", 0, 0.1235, 0.6239]], "relaxed_in": "r²SCAN+rVV10", "starting_structure": "a calculated one from the Alexandria database"}, "ground_state": {"method": "r²SCAN+rVV10", "program": "dft", "energy_above_hull_meV_per_atom": 13, "band_gap_eV": 0.0, "band_gap_with_spin_orbit_eV": 0.0, "magnetic_order": "none"}, "notes_on_the_results": {"notes": ["The valence and conduction bands overlap, by at least 0.04 eV.", "When HSE06 is made self-consistent with spin–orbit coupling, any gap is still under 0.05 eV.", "The remaining notes are on the crystal's structure and ground state.", "Spin–orbit coupling takes the ground state's density of states at the Fermi level from 0.22 to 0.30 per eV per atom."]}, "run_times": {"this_property": ["HSE06 single point with band energies (18 atoms, 36 k-points, bands at 7 k-points): 38 s on 32 vCPUs (AMD EPYC).", "HSE06+SOC single point with band energies (18 atoms, 36 k-points, bands at 3 k-points): 12 min on 8 vCPUs (AMD EPYC).", "Together these used 2.0 vCPU-hours."]}}